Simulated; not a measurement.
{"formula": "Sr3Al2WO9", "space_group": "P-3m1", "property": "lattice thermal conductivity", "of": {"temperature_K": 300}, "method": {"name": "the phonons' Boltzmann equation with three-phonon, four-phonon and isotope scattering, and wave-like tunnelling between branches, on forces from r²SCAN", "program": "The DFT code, phono3py 4.13 and FourPhonon 1.3, with our own scripts for the force constants", "known_error": "In our test of r²SCAN near 300 K on 44 crystals that are bonded in three dimensions, it lay typically 13% above single crystals' measured values and 50% above polycrystals', and one in ten was off by a factor of 2."}, "notes": ["The crystal is taken as perfectly ordered, and any mixing of its elements on one kind of site, as in a solid solution, would usually lower the conductivity, and greatly if their masses differ widely.", "The conductivity is a mean over directions, for the perfect lattice as it is at 0 K, whether or not that survives to this temperature.", "The force constants were fitted to the forces in 84 randomly displaced supercells, with Born charges found by perturbation theory with r²SCAN.", "The strongest bonds set the cubic forces' share, which says little of a loosely held atom.", "The carriers' medians are weighted by the heat that each mode carries, and that of the free path needn't be the product of the other two. These medians follow whichever modes still carry the heat, so more scattering can raise them.", "Branches are counted from the lowest at each wavevector.", "The phonons' mesh has 567 wavevectors, and a listed mode's share of the heat is that of all its equivalent wavevectors together. The modes nearest Γ also stand for the longer waves that the mesh misses, so their shares, and those of the lowest frequencies, depend on the mesh.", "Tunnelling between branches is in the conductivity, and is left out of the shares of the heat and of the medians.", "An element's sites are numbered in the order in which the structure lists them.", "Wavevectors q are in the reciprocal axes of the conventional cell.", "The values leave out spin–orbit coupling.", "The remaining notes are on the crystal's structure and ground state.", "The gap in r²SCAN is typically 20 to 30% too narrow, by our tests.", "With spin–orbit coupling a gap in r²SCAN is usually too narrow, so it needn't be nearer the real one than the gap without."], "values": {"conductivity_W_per_m_K": 8.4, "conductivity_by_axis_W_per_m_K": {"a": 8.3, "b": 8.3, "c": 8.4}, "isotopically_pure_conductivity_W_per_m_K": 8.4, "conductivity_in_100_nm_grains_W_per_m_K": 6.2, "frequency_below_which_heat_is_carried_in_100_nm_grains_cm-1": {"50%": 132, "90%": 371}, "percent_of_heat_by_the_lowest_three_branches_in_100_nm_grains": 46, "lattice_thermal_diffusivity_mm2_per_s": 3.0, "isochoric_heat_capacity_MJ_per_m3_K": 2.77, "heat_carriers": {"median_free_path_nm": 24, "median_speed_km_per_s": 3.7, "median_lifetime_ps": 6.9, "percent_of_heat_capacity_that_carries_half_the_heat": 1.3}, "frequency_below_which_heat_is_carried_cm-1": {"50%": 91, "90%": 335}, "percent_of_heat_by_frequency_cm-1": {"0 to 50": 16, "50 to 100": 38, "100 to 150": 11, "150 to 200": 11, "200 to 250": 7, "250 to 300": 4, "300 to 350": 4, "350 to 400": 4, "400 to 450": 3, "over 450": 2}, "percent_of_heat_by_branch": {"1": 18, "2": 20, "3": 21, "4": 2, "5": 1, "6": 1, "7 to 45": 37}, "modes_that_carry_the_most_heat": [{"branch": 3, "at": "q = (1/9, 0, 0)", "equivalent_wavevectors": 6, "frequency_cm-1": 57, "speed_km_per_s": 7.0, "lifetime_ps": 23, "percent_of_heat": 6.9}, {"branch": 2, "at": "q = (1/9, 0, 0)", "equivalent_wavevectors": 6, "frequency_cm-1": 33, "speed_km_per_s": 4.2, "lifetime_ps": 32, "percent_of_heat": 3.6}, {"branch": 3, "at": "q = (1/9, 0, 1/7)", "equivalent_wavevectors": 6, "frequency_cm-1": 76, "speed_km_per_s": 6.6, "lifetime_ps": 15, "percent_of_heat": 3.4}, {"branch": 3, "at": "q = (0, 0, 1/7)", "equivalent_wavevectors": 2, "frequency_cm-1": 54, "speed_km_per_s": 7.3, "lifetime_ps": 30, "percent_of_heat": 3.2}, {"branch": 2, "at": "q = (1/9, 0, 1/7)", "equivalent_wavevectors": 6, "frequency_cm-1": 47, "speed_km_per_s": 4.4, "lifetime_ps": 25, "percent_of_heat": 2.5}, {"branch": 1, "at": "q = (1/9, 0, 0)", "equivalent_wavevectors": 6, "frequency_cm-1": 29, "speed_km_per_s": 3.8, "lifetime_ps": 27, "percent_of_heat": 2.4}, {"branch": 1, "at": "q = (0, 1/9, 1/7)", "equivalent_wavevectors": 6, "frequency_cm-1": 47, "speed_km_per_s": 4.2, "lifetime_ps": 24, "percent_of_heat": 2.3}, {"branch": 3, "at": "q = (0, 1/9, 1/7)", "equivalent_wavevectors": 6, "frequency_cm-1": 69, "speed_km_per_s": 6.1, "lifetime_ps": 11, "percent_of_heat": 2.1}], "heat_capacity_weighted_anharmonic_linewidth_percent_of_frequency": 1.8, "cubic_forces_at_classical_thermal_displacements_percent_of_harmonic": 12, "four_phonon_percent_of_heat_carrying_phonons_scattering": 7, "tunnelling_percent_of_conductivity": 10}, "structure": {"cell": {"a": 5.426, "c": 6.684}, "sites": [["Sr", "1a", 0, 0, 0], ["Sr", "2d", "1/3", "2/3", 0.3143], ["Al", "2d", "1/3", "2/3", 0.8522], ["W", "1b", 0, 0, 0.5], ["O", "3e", 0.5, 0, 0], ["O", "6i", 0.1669, 0.8331, 0.6651]], "relaxed_in": "r²SCAN", "starting_structure": "a calculated one from the Alexandria database"}, "ground_state": {"method": "r²SCAN", "program": "dft", "energy_above_hull_meV_per_atom": 0, "magnetic_order": "none"}, "notes_on_the_results": {"notes": ["The conductivity would be 7% higher without four-phonon scattering, and unchanged in the relaxation-time approximation.", "Our own correction for the longest sound waves, which phono3py's mesh samples poorly, gives 12% of the conductivity.", "The grains' walls are taken to scatter every phonon. The conductivity in grains includes 0.81 W/(m K) of tunnelling, which was calculated again with the walls' scattering added to the modes' widths.", "Tunnelling isn't calculated again for the mean values without four-phonon scattering and with one isotope of each element, but is held at 0.82 W/(m K).", "By the fitted force constants, the lowest optical mode at Γ is 123 cm⁻¹, moving the atoms mostly perpendicular to c, with 67% of its kinetic energy on Sr (66% on Sr1), 20% on W and 12% on O; and the lowest mode of the waves that double the cell, at A, is 80 cm⁻¹, moving the atoms mostly perpendicular to c, with 43% of its kinetic energy on W, 37% on Sr (37% on Sr2) and 19% on O (19% on O2). A mode can be low because its atoms are heavy, so these shares needn't show which atom is held most loosely.", "A separate calculation of its harmonic spectrum, by frozen waves, found no imaginary mode at its own wavevectors."]}, "run_times": {"this_property": ["Drawing of randomly displaced supercells: 2 s on 4 vCPUs (AMD EPYC).", "r²SCAN single point, 38 runs: from 17 s (45 atoms, 2×2×2 k-mesh) to 28 s (75 atoms, 4 k-points) on 4 vCPUs (AMD EPYC), summing to 14 min.", "r²SCAN single point, 50 runs: from 8 s (60 atoms, 2×2×2 k-mesh) to 20 s (75 atoms, 2×2×2 k-mesh) on 16 vCPUs (AMD EPYC), summing to 9.5 min.", "r²SCAN DFPT permittivity and Born charges with their ground state (15 atoms, 100 k-points, further k-points of its own for the field's response): 13 s on 16 vCPUs (AMD EPYC).", "phono3py and FourPhonon, phonon Boltzmann transport with three-phonon scattering and randomly sampled four-phonon processes, after a fit of force constants to given forces (15 atoms, 567 three-phonon q-points): 4.7 min on 16 vCPUs (AMD EPYC).", "Together these used 4.8 vCPU-hours."]}}